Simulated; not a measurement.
{"material": "amorphous La₀.₈Hf₀.₂O₁.₆ on 4H-SiC", "family": "amorphous insulators on GaN and silicon carbide", "design": {"channel": "4H-SiC", "host": "La", "guest": "Hf", "share": 0.2, "nitrogen": 0}, "what": "one periodic stack of amorphous La₀.₈Hf₀.₂O₁.₆ and 4H-SiC(0001), with two interfaces", "formula": "Hf7La28C120H24O68Si120", "method": "Quenched from the melt with the learned potential PET-MAD, and partly relaxed in r²SCAN with the channel's inner planes held. The barriers use this stack's line-up, HSE06 edges for the channel, and dielectric-dependent PBE0 edges for the vibrating glass. The channel is two mirrored halves, whose backs are capped with hydrogen and face each other across a gap.", "check_against_measurements": {"summary": "Barriers for holes were compared with 18 photoemission values from three groups, mostly of simple oxides on GaN. A change of insulator within one group's values was 0.63 eV off, against 1.03 eV for predicting no change, but among the metal oxides alone it was hardly better than predicting no change. Barriers for electrons failed the same check (1.6 eV off, no better than no change), and oxynitrides, the interface's own dipole and the other properties are unchecked.", "properties": {"barrier for holes": {"bar": "missed, with an error in a change of 0.63 eV, where 0.5 was allowed and predicting no change gives 1.03", "least_change_taken_as_resolved": "0.65 eV"}}, "failed": {"barrier for electrons": "an error in a change of 1.63 eV, against a bar of 0.50 and 1.60 for predicting no change"}}, "known_limit": "Against 12 measured cases on GaN and SiC, ten of this method's conduction edges were within about 0.8 eV, as often high as low. MgO's was about 3 eV too low, and that of an oxide of Al and Ti 1.5 eV too high. So a change in the barrier for electrons between insulators was no better than predicting none.", "caveats": ["By our own rule, a cell is partly crystallised if its cations' strongest Bragg peak is over half a perfect crystal's. Glassy ones have 0.15 to 0.4 of it, and some lie between.", "The hybrid's gaps of these glasses can miss those of real films by about 2 eV either way. Silica's is 9.9 eV against a measured 8.9 (Afanas'ev and Stesmans, 2000), and MgO's barriers on GaN are 2.3 eV for holes and 0.1 for electrons, against a measured 1.2 and 2.8 (Supardan and colleagues, 2019)."], "quench_ps": 13.8, "partly_crystallised": false, "strongest_bragg_peak_of_the_cations": 0.449, "barriers_ev": {"electrons": 0.789, "holes": 1.44}, "r2scan_gap_at_one_k_point_ev": 1.818, "largest_force_left_ev_angstrom": 0.064, "structure_from_learned_potential": {"lattice_angstrom": [[9.228, 5.328, 0.0], [-9.228, 5.328, 0.0], [0.0, 0.0, 46.878]], "sites_fractional": [["Si", 0.9972, 0.5031, 0.5858], ["Si", 0.1662, 0.8322, 0.5821], ["Si", 0.0045, 0.0016, 0.5849], ["Si", 0.1735, 0.3319, 0.585], ["Si", 0.3282, 0.6651, 0.586], ["Si", 0.3293, 0.1579, 0.5843], ["Si", 0.5023, 0.5056, 0.5843], ["Si", 0.6712, 0.8373, 0.5863], ["Si", 0.4991, 0.998, 0.584], ["Si", 0.6657, 0.3338, 0.5863], ["Si", 0.8322, 0.6675, 0.5849], ["Si", 0.8404, 0.1699, 0.5867], ["C", 0.1641, 0.6643, 0.5708], ["C", 0.3343, 0.9976, 0.5696], ["C", 0.1683, 0.1655, 0.5704], ["C", 0.3343, 0.5023, 0.5712], ["C", 0.4998, 0.831, 0.5722], ["C", 0.4982, 0.3321, 0.5724], ["C", 0.6689, 0.6707, 0.5711], ["C", 0.8364, 0.0026, 0.5719], ["C", 0.6692, 0.1676, 0.5726], ["C", 0.8308, 0.4993, 0.5715], ["C", 0.9993, 0.8328, 0.5709], ["C", 0.0045, 0.3371, 0.5727], ["Si", 0.1662, 0.6661, 0.5308], ["Si", 0.3332, 0.9994, 0.5301], ["Si", 0.1668, 0.1666, 0.5307], ["Si", 0.3333, 0.5006, 0.5311], ["Si", 0.5, 0.8324, 0.5315], ["Si", 0.4997, 0.3331, 0.5315], ["Si", 0.6671, 0.6678, 0.5311], ["Si", 0.8337, 0.0006, 0.5315], ["Si", 0.6675, 0.1672, 0.5316], ["Si", 0.8326, 0.4996, 0.5312], ["Si", 0.9998, 0.8331, 0.5308], ["Si", 0.0007, 0.334, 0.5318], ["C", 0.1667, 0.5, 0.5176], ["C", 0.3333, 0.8333, 0.5176], ["C", 0.1667, 1.0, 0.5176], ["C", 0.3333, 0.3333, 0.5176], ["C", 0.5, 0.6667, 0.5176], ["C", 0.5, 0.1667, 0.5176], ["C", 0.6667, 0.5, 0.5176], ["C", 0.8333, 0.8333, 0.5176], ["C", 0.6667, 1.0, 0.5176], ["C", 0.8333, 0.3333, 0.5176], ["C", 0.0, 0.6667, 0.5176], ["C", 0.0, 0.1667, 0.5176], ["Si", 0.1667, 0.5, 0.4772], ["Si", 0.3333, 0.8333, 0.4772], ["Si", 0.1667, 1.0, 0.4772], ["Si", 0.3333, 0.3333, 0.4772], ["Si", 0.5, 0.6667, 0.4772], ["Si", 0.5, 0.1667, 0.4772], ["Si", 0.6667, 0.5, 0.4772], ["Si", 0.8333, 0.8333, 0.4772], ["Si", 0.6667, 1.0, 0.4772], ["Si", 0.8333, 0.3333, 0.4772], ["Si", 0.0, 0.6667, 0.4772], ["Si", 0.0, 0.1667, 0.4772], ["C", 0.1667, 0.6667, 0.4637], ["C", 0.3333, 0.0, 0.4637], ["C", 0.1667, 0.1667, 0.4637], ["C", 0.3333, 0.5, 0.4637], ["C", 0.5, 0.8333, 0.4637], ["C", 0.5, 0.3333, 0.4637], ["C", 0.6667, 0.6667, 0.4637], ["C", 0.8333, 0.0, 0.4637], ["C", 0.6667, 0.1667, 0.4637], ["C", 0.8333, 0.5, 0.4637], ["C", 0.0, 0.8333, 0.4637], ["C", 0.0, 0.3333, 0.4637], ["Si", 0.1667, 0.6667, 0.4234], ["Si", 0.3333, 0.0, 0.4234], ["Si", 0.1667, 0.1667, 0.4234], ["Si", 0.3333, 0.5, 0.4234], ["Si", 0.5, 0.8333, 0.4234], ["Si", 0.5, 0.3333, 0.4234], ["Si", 0.6667, 0.6667, 0.4234], ["Si", 0.8333, 0.0, 0.4234], ["Si", 0.6667, 0.1667, 0.4234], ["Si", 0.8333, 0.5, 0.4234], ["Si", 0.0, 0.8333, 0.4234], ["Si", 0.0, 0.3333, 0.4234], ["C", 1.0, 0.5, 0.4101], ["C", 0.1667, 0.8333, 0.4101], ["C", 0.0, 0.0, 0.4101], ["C", 0.1667, 0.3333, 0.4101], ["C", 0.3333, 0.6667, 0.4101], ["C", 0.3333, 0.1667, 0.4101], ["C", 0.5, 0.5, 0.4101], ["C", 0.6667, 0.8333, 0.4101], ["C", 0.5, 1.0, 0.4101], ["C", 0.6667, 0.3333, 0.4101], ["C", 0.8333, 0.6667, 0.4101], ["C", 0.8333, 0.1667, 0.4101], ["Si", 1.0, 0.5, 0.3697], ["Si", 0.1667, 0.8333, 0.3697], ["Si", 0.0, 0.0, 0.3697], ["Si", 0.1667, 0.3333, 0.3697], ["Si", 0.3333, 0.6667, 0.3697], ["Si", 0.3333, 0.1667, 0.3697], ["Si", 0.5, 0.5, 0.3697], ["Si", 0.6667, 0.8333, 0.3697], ["Si", 0.5, 1.0, 0.3697], ["Si", 0.6667, 0.3333, 0.3697], ["Si", 0.8333, 0.6667, 0.3697], ["Si", 0.8333, 0.1667, 0.3697], ["C", 0.1667, 0.6667, 0.3563], ["C", 0.3333, 0.0, 0.3563], ["C", 0.1667, 0.1667, 0.3563], ["C", 0.3333, 0.5, 0.3563], ["C", 0.5, 0.8333, 0.3563], ["C", 0.5, 0.3333, 0.3563], ["C", 0.6667, 0.6667, 0.3563], ["C", 0.8333, 0.0, 0.3563], ["C", 0.6667, 0.1667, 0.3563], ["C", 0.8333, 0.5, 0.3563], ["C", 0.0, 0.8333, 0.3563], ["C", 0.0, 0.3333, 0.3563], ["H", 0.1667, 0.6667, 0.3335], ["H", 0.3333, 0.0, 0.3335], ["H", 0.1667, 0.1667, 0.3335], ["H", 0.3333, 0.5, 0.3335], ["H", 0.5, 0.8333, 0.3335], ["H", 0.5, 0.3333, 0.3335], ["H", 0.6667, 0.6667, 0.3335], ["H", 0.8333, 0.0, 0.3335], ["H", 0.6667, 0.1667, 0.3335], ["H", 0.8333, 0.5, 0.3335], ["H", 0.0, 0.8333, 0.3335], ["H", 0.0, 0.3333, 0.3335], ["Si", 0.9978, 0.4953, 0.0003], ["Si", 0.163, 0.8291, 0.9993], ["Si", 0.003, 0.9993, 0.9998], ["Si", 0.1629, 0.3304, 0.0], ["Si", 0.3295, 0.6631, 0.9987], ["Si", 0.33, 0.1668, 0.0003], ["Si", 0.4997, 0.4997, 0.999], ["Si", 0.6664, 0.8347, 0.9968], ["Si", 0.4954, 0.0021, 0.0002], ["Si", 0.6654, 0.3336, 0.0043], ["Si", 0.832, 0.6647, 0.9981], ["Si", 0.8282, 0.1687, 0.9997], ["C", 0.1644, 0.6641, 0.0133], ["C", 0.3284, 0.9988, 0.0133], ["C", 0.1655, 0.1664, 0.0142], ["C", 0.3323, 0.4981, 0.0129], ["C", 0.4991, 0.8338, 0.0119], ["C", 0.4973, 0.3335, 0.0139], ["C", 0.6658, 0.6676, 0.0118], ["C", 0.8326, 0.0005, 0.0118], ["C", 0.6629, 0.1651, 0.0147], ["C", 0.8333, 0.5008, 0.0139], ["C", 0.9973, 0.8302, 0.0131], ["C", 0.9974, 0.3304, 0.0138], ["Si", 0.1665, 0.6664, 0.0534], ["Si", 0.332, 0.9994, 0.0536], ["Si", 0.1664, 0.1665, 0.0539], ["Si", 0.3333, 0.4999, 0.0532], ["Si", 0.5001, 0.8332, 0.0528], ["Si", 0.4996, 0.3336, 0.0541], ["Si", 0.6666, 0.6675, 0.0528], ["Si", 0.8329, 0.9998, 0.0528], ["Si", 0.6662, 0.1663, 0.0544], ["Si", 0.8335, 0.5006, 0.054], ["Si", 0.9994, 0.8326, 0.0533], ["Si", 0.9998, 0.3327, 0.0537], ["C", 0.1667, 0.5, 0.067], ["C", 0.3333, 0.8333, 0.067], ["C", 0.1667, 1.0, 0.067], ["C", 0.3333, 0.3333, 0.067], ["C", 0.5, 0.6667, 0.067], ["C", 0.5, 0.1667, 0.067], ["C", 0.6667, 0.5, 0.067], ["C", 0.8333, 0.8333, 0.067], ["C", 0.6667, 1.0, 0.067], ["C", 0.8333, 0.3333, 0.067], ["C", 0.0, 0.6667, 0.067], ["C", 0.0, 0.1667, 0.067], ["Si", 0.1667, 0.5, 0.1074], ["Si", 0.3333, 0.8333, 0.1074], ["Si", 0.1667, 1.0, 0.1074], ["Si", 0.3333, 0.3333, 0.1074], ["Si", 0.5, 0.6667, 0.1074], ["Si", 0.5, 0.1667, 0.1074], ["Si", 0.6667, 0.5, 0.1074], ["Si", 0.8333, 0.8333, 0.1074], ["Si", 0.6667, 1.0, 0.1074], ["Si", 0.8333, 0.3333, 0.1074], ["Si", 0.0, 0.6667, 0.1074], ["Si", 0.0, 0.1667, 0.1074], ["C", 0.1667, 0.6667, 0.1209], ["C", 0.3333, 0.0, 0.1209], ["C", 0.1667, 0.1667, 0.1209], ["C", 0.3333, 0.5, 0.1209], ["C", 0.5, 0.8333, 0.1209], ["C", 0.5, 0.3333, 0.1209], ["C", 0.6667, 0.6667, 0.1209], ["C", 0.8333, 0.0, 0.1209], ["C", 0.6667, 0.1667, 0.1209], ["C", 0.8333, 0.5, 0.1209], ["C", 0.0, 0.8333, 0.1209], ["C", 0.0, 0.3333, 0.1209], ["Si", 0.1667, 0.6667, 0.1611], ["Si", 0.3333, 0.0, 0.1611], ["Si", 0.1667, 0.1667, 0.1611], ["Si", 0.3333, 0.5, 0.1611], ["Si", 0.5, 0.8333, 0.1611], ["Si", 0.5, 0.3333, 0.1611], ["Si", 0.6667, 0.6667, 0.1611], ["Si", 0.8333, 0.0, 0.1611], ["Si", 0.6667, 0.1667, 0.1611], ["Si", 0.8333, 0.5, 0.1611], ["Si", 0.0, 0.8333, 0.1611], ["Si", 0.0, 0.3333, 0.1611], ["C", 1.0, 0.5, 0.1744], ["C", 0.1667, 0.8333, 0.1744], ["C", 0.0, 0.0, 0.1744], ["C", 0.1667, 0.3333, 0.1744], ["C", 0.3333, 0.6667, 0.1744], ["C", 0.3333, 0.1667, 0.1744], ["C", 0.5, 0.5, 0.1744], ["C", 0.6667, 0.8333, 0.1744], ["C", 0.5, 1.0, 0.1744], ["C", 0.6667, 0.3333, 0.1744], ["C", 0.8333, 0.6667, 0.1744], ["C", 0.8333, 0.1667, 0.1744], ["Si", 1.0, 0.5, 0.2148], ["Si", 0.1667, 0.8333, 0.2148], ["Si", 0.0, 0.0, 0.2148], ["Si", 0.1667, 0.3333, 0.2148], ["Si", 0.3333, 0.6667, 0.2148], ["Si", 0.3333, 0.1667, 0.2148], ["Si", 0.5, 0.5, 0.2148], ["Si", 0.6667, 0.8333, 0.2148], ["Si", 0.5, 1.0, 0.2148], ["Si", 0.6667, 0.3333, 0.2148], ["Si", 0.8333, 0.6667, 0.2148], ["Si", 0.8333, 0.1667, 0.2148], ["C", 0.1667, 0.6667, 0.2283], ["C", 0.3333, 0.0, 0.2283], ["C", 0.1667, 0.1667, 0.2283], ["C", 0.3333, 0.5, 0.2283], ["C", 0.5, 0.8333, 0.2283], ["C", 0.5, 0.3333, 0.2283], ["C", 0.6667, 0.6667, 0.2283], ["C", 0.8333, 0.0, 0.2283], ["C", 0.6667, 0.1667, 0.2283], ["C", 0.8333, 0.5, 0.2283], ["C", 0.0, 0.8333, 0.2283], ["C", 0.0, 0.3333, 0.2283], ["H", 0.1667, 0.6667, 0.2511], ["H", 0.3333, 0.0, 0.2511], ["H", 0.1667, 0.1667, 0.2511], ["H", 0.3333, 0.5, 0.2511], ["H", 0.5, 0.8333, 0.2511], ["H", 0.5, 0.3333, 0.2511], ["H", 0.6667, 0.6667, 0.2511], ["H", 0.8333, 0.0, 0.2511], ["H", 0.6667, 0.1667, 0.2511], ["H", 0.8333, 0.5, 0.2511], ["H", 0.0, 0.8333, 0.2511], ["H", 0.0, 0.3333, 0.2511], ["O", 0.0055, 0.8838, 0.7414], ["O", 0.5001, 0.487, 0.9639], ["O", 0.521, 0.4617, 0.7337], ["La", 0.4923, 0.6844, 0.6533], ["La", 0.0907, 0.4054, 0.6522], ["La", 0.7824, 0.0712, 0.7906], ["O", 0.4128, 0.2449, 0.9149], ["O", 0.7807, 0.4209, 0.7293], ["O", 0.8538, 0.2409, 0.8333], ["O", 0.7556, 0.9246, 0.7505], ["O", 0.8533, 0.1784, 0.6215], ["O", 0.4296, 0.1302, 0.6722], ["O", 0.2354, 0.775, 0.9065], ["O", 0.1927, 0.3261, 0.6192], ["O", 0.2281, 0.4093, 0.851], ["O", 0.7438, 0.8644, 0.8239], ["La", 0.3122, 0.2388, 0.8697], ["O", 0.9856, 0.4812, 0.9661], ["Hf", 0.3207, 0.347, 0.9379], ["O", 0.9568, 0.0774, 0.6942], ["O", 0.159, 0.8232, 0.9646], ["O", 0.0672, 0.1381, 0.8444], ["O", 0.6502, 0.4365, 0.8151], ["O", 0.6486, 0.4603, 0.675], ["La", 0.4653, 0.843, 0.9336], ["O", 0.5689, 0.2334, 0.8577], ["O", 0.6673, 0.34, 0.6216], ["O", 0.3878, 0.6837, 0.7425], ["O", 0.4435, 0.5242, 0.797], ["O", 0.149, 0.2107, 0.9112], ["O", 0.4531, 0.8684, 0.6722], ["O", 0.0852, 0.4379, 0.7029], ["La", 0.9152, 0.0919, 0.9346], ["O", 0.9193, 0.8611, 0.914], ["O", 0.9893, 0.5153, 0.6208], ["La", 0.5609, 0.8906, 0.7194], ["O", 0.3515, 0.734, 0.8382], ["Hf", 0.5703, 0.4707, 0.7758], ["O", 0.0156, 0.9988, 0.619], ["O", 0.8599, 0.3695, 0.6697], ["O", 0.3164, 0.1263, 0.8207], ["La", 0.2776, 0.4443, 0.7259], ["La", 0.7714, 0.6453, 0.7157], ["La", 0.2536, 0.0103, 0.76], ["La", 0.9223, 0.8113, 0.7923], ["O", 0.4884, 0.9937, 0.6187], ["La", 0.4133, 0.3221, 0.6489], ["O", 0.5909, 0.0739, 0.9101], ["O", 0.16, 0.3218, 0.9652], ["O", 0.9775, 0.7406, 0.841], ["Hf", 0.8801, 0.3213, 0.7153], ["O", 0.6884, 0.1459, 0.7034], ["O", 0.1839, 0.9959, 0.8772], ["O", 0.3189, 0.127, 0.6184], ["La", 0.9241, 0.9074, 0.8663], ["O", 0.7598, 0.6342, 0.7668], ["O", 0.4006, 0.5082, 0.9097], ["O", 0.3358, 0.1814, 0.9656], ["O", 0.932, 0.7053, 0.6738], ["La", 0.7939, 0.4838, 0.8607], ["O", 0.6806, 0.8449, 0.6212], ["La", 0.8836, 0.8992, 0.6572], ["O", 0.8102, 0.1767, 0.9654], ["La", 0.273, 0.6007, 0.8825], ["La", 0.2267, 0.8702, 0.8411], ["O", 0.1609, 0.4418, 0.7772], ["O", 0.3086, 0.6612, 0.6207], ["La", 0.6129, 0.2523, 0.9379], ["Hf", 0.9709, 0.0567, 0.7358], ["O", 0.325, 0.4553, 0.6751], ["La", 0.6661, 0.1372, 0.6528], ["O", 0.3261, 0.6591, 0.9644], ["Hf", 0.5277, 0.2112, 0.8152], ["La", 0.2954, 0.6697, 0.7861], ["La", 0.1913, 0.2754, 0.7997], ["La", 0.5365, 0.2453, 0.7168], ["O", 0.0216, 0.0049, 0.9654], ["O", 0.995, 0.0557, 0.7859], ["O", 0.0123, 0.4507, 0.8824], ["La", 0.5519, 0.6641, 0.8413], ["O", 0.6741, 0.7724, 0.6889], ["O", 0.4946, 0.0214, 0.9658], ["O", 0.1715, 0.8188, 0.7922], ["O", 0.1948, 0.198, 0.7446], ["O", 0.5592, 0.045, 0.8111], ["Hf", 0.8231, 0.5232, 0.6498], ["La", 0.0028, 0.6187, 0.9313], ["O", 0.8298, 0.6672, 0.6196], ["O", 0.8601, 0.0988, 0.8845], ["La", 0.2936, 0.9126, 0.6489], ["O", 0.9103, 0.2136, 0.7473], ["O", 0.7621, 0.4785, 0.9119], ["La", 0.6794, 0.6528, 0.9239], ["O", 0.508, 0.5199, 0.6187], ["O", 0.6693, 0.8376, 0.9614], ["O", 0.8305, 0.6514, 0.9636], ["Hf", 0.0006, 0.2721, 0.8614], ["O", 0.49, 0.2518, 0.7728], ["La", 0.6288, 0.0326, 0.8649], ["O", 0.5485, 0.7988, 0.8858], ["O", 0.4208, 0.003, 0.7349], ["O", 0.7045, 0.6371, 0.8713], ["La", 0.1874, 0.989, 0.9284]]}, "structure_after_r2scan": {"lattice_angstrom": [[9.228, 5.328, 0.0], [-9.228, 5.328, 0.0], [0.0, 0.0, 46.878]], "sites_fractional": [["Si", 0.9965, 0.5023, 0.5857], ["Si", 0.1657, 0.8325, 0.5756], ["Si", 0.0052, 0.0029, 0.5846], ["Si", 0.1741, 0.3319, 0.5849], ["Si", 0.3307, 0.6651, 0.586], ["Si", 0.3293, 0.1595, 0.5845], ["Si", 0.5026, 0.5059, 0.5844], ["Si", 0.6724, 0.8373, 0.5861], ["Si", 0.501, 0.9976, 0.5845], ["Si", 0.6661, 0.334, 0.5862], ["Si", 0.8308, 0.6655, 0.5848], ["Si", 0.8409, 0.1696, 0.5867], ["C", 0.1653, 0.665, 0.5711], ["C", 0.3351, 0.998, 0.5699], ["C", 0.1687, 0.1656, 0.5702], ["C", 0.3346, 0.5024, 0.5711], ["C", 0.5008, 0.8312, 0.5722], ["C", 0.4985, 0.3323, 0.5725], ["C", 0.6693, 0.6704, 0.571], ["C", 0.8372, 0.0027, 0.5718], ["C", 0.6693, 0.1674, 0.5728], ["C", 0.8312, 0.4992, 0.5714], ["C", 0.9984, 0.8322, 0.5707], ["C", 0.005, 0.3375, 0.5728], ["Si", 0.1665, 0.6655, 0.5301], ["Si", 0.3342, 0.0002, 0.5296], ["Si", 0.1669, 0.1671, 0.5308], ["Si", 0.3339, 0.5007, 0.5312], ["Si", 0.5007, 0.8323, 0.5316], ["Si", 0.4996, 0.3334, 0.5317], ["Si", 0.6668, 0.6673, 0.5311], ["Si", 0.8339, 0.001, 0.5316], ["Si", 0.6679, 0.1669, 0.5318], ["Si", 0.832, 0.4989, 0.5313], ["Si", 0.9988, 0.833, 0.5299], ["Si", 0.0005, 0.3337, 0.5319], ["C", 0.1667, 0.5, 0.5176], ["C", 0.3333, 0.8333, 0.5176], ["C", 0.1667, 1.0, 0.5176], ["C", 0.3333, 0.3333, 0.5176], ["C", 0.5, 0.6667, 0.5176], ["C", 0.5, 0.1667, 0.5176], ["C", 0.6667, 0.5, 0.5176], ["C", 0.8333, 0.8333, 0.5176], ["C", 0.6667, 1.0, 0.5176], ["C", 0.8333, 0.3333, 0.5176], ["C", 0.0, 0.6667, 0.5176], ["C", 0.0, 0.1667, 0.5176], ["Si", 0.1667, 0.5, 0.4772], ["Si", 0.3333, 0.8333, 0.4772], ["Si", 0.1667, 1.0, 0.4772], ["Si", 0.3333, 0.3333, 0.4772], ["Si", 0.5, 0.6667, 0.4772], ["Si", 0.5, 0.1667, 0.4772], ["Si", 0.6667, 0.5, 0.4772], ["Si", 0.8333, 0.8333, 0.4772], ["Si", 0.6667, 1.0, 0.4772], ["Si", 0.8333, 0.3333, 0.4772], ["Si", 0.0, 0.6667, 0.4772], ["Si", 0.0, 0.1667, 0.4772], ["C", 0.1667, 0.6667, 0.4637], ["C", 0.3333, 0.0, 0.4637], ["C", 0.1667, 0.1667, 0.4637], ["C", 0.3333, 0.5, 0.4637], ["C", 0.5, 0.8333, 0.4637], ["C", 0.5, 0.3333, 0.4637], ["C", 0.6667, 0.6667, 0.4637], ["C", 0.8333, 0.0, 0.4637], ["C", 0.6667, 0.1667, 0.4637], ["C", 0.8333, 0.5, 0.4637], ["C", 0.0, 0.8333, 0.4637], ["C", 0.0, 0.3333, 0.4637], ["Si", 0.1667, 0.6667, 0.4234], ["Si", 0.3333, 0.0, 0.4234], ["Si", 0.1667, 0.1667, 0.4234], ["Si", 0.3333, 0.5, 0.4234], ["Si", 0.5, 0.8333, 0.4234], ["Si", 0.5, 0.3333, 0.4234], ["Si", 0.6667, 0.6667, 0.4234], ["Si", 0.8333, 0.0, 0.4234], ["Si", 0.6667, 0.1667, 0.4234], ["Si", 0.8333, 0.5, 0.4234], ["Si", 0.0, 0.8333, 0.4234], ["Si", 0.0, 0.3333, 0.4234], ["C", 1.0, 0.5, 0.4101], ["C", 0.1667, 0.8333, 0.4101], ["C", 0.0, 0.0, 0.4101], ["C", 0.1667, 0.3333, 0.4101], ["C", 0.3333, 0.6667, 0.4101], ["C", 0.3333, 0.1667, 0.4101], ["C", 0.5, 0.5, 0.4101], ["C", 0.6667, 0.8333, 0.4101], ["C", 0.5, 1.0, 0.4101], ["C", 0.6667, 0.3333, 0.4101], ["C", 0.8333, 0.6667, 0.4101], ["C", 0.8333, 0.1667, 0.4101], ["Si", 1.0, 0.5, 0.3697], ["Si", 0.1667, 0.8333, 0.3697], ["Si", 0.0, 0.0, 0.3697], ["Si", 0.1667, 0.3333, 0.3697], ["Si", 0.3333, 0.6667, 0.3697], ["Si", 0.3333, 0.1667, 0.3697], ["Si", 0.5, 0.5, 0.3697], ["Si", 0.6667, 0.8333, 0.3697], ["Si", 0.5, 1.0, 0.3697], ["Si", 0.6667, 0.3333, 0.3697], ["Si", 0.8333, 0.6667, 0.3697], ["Si", 0.8333, 0.1667, 0.3697], ["C", 0.1667, 0.6667, 0.3563], ["C", 0.3333, 0.0, 0.3563], ["C", 0.1667, 0.1667, 0.3563], ["C", 0.3333, 0.5, 0.3563], ["C", 0.5, 0.8333, 0.3563], ["C", 0.5, 0.3333, 0.3563], ["C", 0.6667, 0.6667, 0.3563], ["C", 0.8333, 0.0, 0.3563], ["C", 0.6667, 0.1667, 0.3563], ["C", 0.8333, 0.5, 0.3563], ["C", 0.0, 0.8333, 0.3563], ["C", 0.0, 0.3333, 0.3563], ["H", 0.1667, 0.6667, 0.3335], ["H", 0.3333, 0.0, 0.3335], ["H", 0.1667, 0.1667, 0.3335], ["H", 0.3333, 0.5, 0.3335], ["H", 0.5, 0.8333, 0.3335], ["H", 0.5, 0.3333, 0.3335], ["H", 0.6667, 0.6667, 0.3335], ["H", 0.8333, 0.0, 0.3335], ["H", 0.6667, 0.1667, 0.3335], ["H", 0.8333, 0.5, 0.3335], ["H", 0.0, 0.8333, 0.3335], ["H", 0.0, 0.3333, 0.3335], ["Si", 0.998, 0.4942, 0.0002], ["Si", 0.1623, 0.8286, 0.9994], ["Si", 0.0033, 0.9998, 0.9998], ["Si", 0.1646, 0.3312, 0.9998], ["Si", 0.3298, 0.6639, 0.9981], ["Si", 0.328, 0.1651, 0.0005], ["Si", 0.5013, 0.5018, 0.9991], ["Si", 0.6677, 0.835, 0.9969], ["Si", 0.4939, 0.002, 1.0], ["Si", 0.6663, 0.3347, 0.0097], ["Si", 0.8321, 0.6656, 0.998], ["Si", 0.8305, 0.1687, 0.9997], ["C", 0.1641, 0.6634, 0.013], ["C", 0.328, 0.9983, 0.0134], ["C", 0.1656, 0.1669, 0.0143], ["C", 0.3334, 0.4992, 0.0126], ["C", 0.4995, 0.8347, 0.0115], ["C", 0.4978, 0.3333, 0.0137], ["C", 0.6667, 0.6681, 0.0119], ["C", 0.833, 0.0007, 0.0119], ["C", 0.6635, 0.1655, 0.0144], ["C", 0.8339, 0.5013, 0.014], ["C", 0.9973, 0.8303, 0.013], ["C", 0.9985, 0.3306, 0.0138], ["Si", 0.1667, 0.666, 0.0532], ["Si", 0.3312, 0.9987, 0.0535], ["Si", 0.1659, 0.1662, 0.0538], ["Si", 0.3334, 0.5004, 0.053], ["Si", 0.4997, 0.833, 0.0525], ["Si", 0.4987, 0.3333, 0.0547], ["Si", 0.6668, 0.668, 0.0527], ["Si", 0.8336, 0.9999, 0.0527], ["Si", 0.6662, 0.1656, 0.0549], ["Si", 0.8345, 0.5014, 0.0547], ["Si", 0.9992, 0.8328, 0.0531], ["Si", 0.0006, 0.3326, 0.0536], ["C", 0.1667, 0.5, 0.067], ["C", 0.3333, 0.8333, 0.067], ["C", 0.1667, 1.0, 0.067], ["C", 0.3333, 0.3333, 0.067], ["C", 0.5, 0.6667, 0.067], ["C", 0.5, 0.1667, 0.067], ["C", 0.6667, 0.5, 0.067], ["C", 0.8333, 0.8333, 0.067], ["C", 0.6667, 1.0, 0.067], ["C", 0.8333, 0.3333, 0.067], ["C", 0.0, 0.6667, 0.067], ["C", 0.0, 0.1667, 0.067], ["Si", 0.1667, 0.5, 0.1074], ["Si", 0.3333, 0.8333, 0.1074], ["Si", 0.1667, 1.0, 0.1074], ["Si", 0.3333, 0.3333, 0.1074], ["Si", 0.5, 0.6667, 0.1074], ["Si", 0.5, 0.1667, 0.1074], ["Si", 0.6667, 0.5, 0.1074], ["Si", 0.8333, 0.8333, 0.1074], ["Si", 0.6667, 1.0, 0.1074], ["Si", 0.8333, 0.3333, 0.1074], ["Si", 0.0, 0.6667, 0.1074], ["Si", 0.0, 0.1667, 0.1074], ["C", 0.1667, 0.6667, 0.1209], ["C", 0.3333, 0.0, 0.1209], ["C", 0.1667, 0.1667, 0.1209], ["C", 0.3333, 0.5, 0.1209], ["C", 0.5, 0.8333, 0.1209], ["C", 0.5, 0.3333, 0.1209], ["C", 0.6667, 0.6667, 0.1209], ["C", 0.8333, 0.0, 0.1209], ["C", 0.6667, 0.1667, 0.1209], ["C", 0.8333, 0.5, 0.1209], ["C", 0.0, 0.8333, 0.1209], ["C", 0.0, 0.3333, 0.1209], ["Si", 0.1667, 0.6667, 0.1611], ["Si", 0.3333, 0.0, 0.1611], ["Si", 0.1667, 0.1667, 0.1611], ["Si", 0.3333, 0.5, 0.1611], ["Si", 0.5, 0.8333, 0.1611], ["Si", 0.5, 0.3333, 0.1611], ["Si", 0.6667, 0.6667, 0.1611], ["Si", 0.8333, 0.0, 0.1611], ["Si", 0.6667, 0.1667, 0.1611], ["Si", 0.8333, 0.5, 0.1611], ["Si", 0.0, 0.8333, 0.1611], ["Si", 0.0, 0.3333, 0.1611], ["C", 1.0, 0.5, 0.1744], ["C", 0.1667, 0.8333, 0.1744], ["C", 0.0, 0.0, 0.1744], ["C", 0.1667, 0.3333, 0.1744], ["C", 0.3333, 0.6667, 0.1744], ["C", 0.3333, 0.1667, 0.1744], ["C", 0.5, 0.5, 0.1744], ["C", 0.6667, 0.8333, 0.1744], ["C", 0.5, 1.0, 0.1744], ["C", 0.6667, 0.3333, 0.1744], ["C", 0.8333, 0.6667, 0.1744], ["C", 0.8333, 0.1667, 0.1744], ["Si", 1.0, 0.5, 0.2148], ["Si", 0.1667, 0.8333, 0.2148], ["Si", 0.0, 0.0, 0.2148], ["Si", 0.1667, 0.3333, 0.2148], ["Si", 0.3333, 0.6667, 0.2148], ["Si", 0.3333, 0.1667, 0.2148], ["Si", 0.5, 0.5, 0.2148], ["Si", 0.6667, 0.8333, 0.2148], ["Si", 0.5, 1.0, 0.2148], ["Si", 0.6667, 0.3333, 0.2148], ["Si", 0.8333, 0.6667, 0.2148], ["Si", 0.8333, 0.1667, 0.2148], ["C", 0.1667, 0.6667, 0.2283], ["C", 0.3333, 0.0, 0.2283], ["C", 0.1667, 0.1667, 0.2283], ["C", 0.3333, 0.5, 0.2283], ["C", 0.5, 0.8333, 0.2283], ["C", 0.5, 0.3333, 0.2283], ["C", 0.6667, 0.6667, 0.2283], ["C", 0.8333, 0.0, 0.2283], ["C", 0.6667, 0.1667, 0.2283], ["C", 0.8333, 0.5, 0.2283], ["C", 0.0, 0.8333, 0.2283], ["C", 0.0, 0.3333, 0.2283], ["H", 0.1667, 0.6667, 0.2511], ["H", 0.3333, 0.0, 0.2511], ["H", 0.1667, 0.1667, 0.2511], ["H", 0.3333, 0.5, 0.2511], ["H", 0.5, 0.8333, 0.2511], ["H", 0.5, 0.3333, 0.2511], ["H", 0.6667, 0.6667, 0.2511], ["H", 0.8333, 0.0, 0.2511], ["H", 0.6667, 0.1667, 0.2511], ["H", 0.8333, 0.5, 0.2511], ["H", 0.0, 0.8333, 0.2511], ["H", 0.0, 0.3333, 0.2511], ["O", 0.0128, 0.8882, 0.74], ["O", 0.5047, 0.488, 0.9642], ["O", 0.5326, 0.4715, 0.734], ["La", 0.4964, 0.6898, 0.6532], ["La", 0.0981, 0.412, 0.6514], ["La", 0.808, 0.088, 0.791], ["O", 0.4259, 0.2485, 0.9161], ["O", 0.7937, 0.4306, 0.7293], ["O", 0.8712, 0.2581, 0.835], ["O", 0.7691, 0.9386, 0.7511], ["O", 0.8543, 0.1777, 0.6215], ["O", 0.4321, 0.1346, 0.6732], ["O", 0.2484, 0.7813, 0.9069], ["O", 0.1946, 0.3254, 0.6191], ["O", 0.2478, 0.4161, 0.8514], ["O", 0.7612, 0.8795, 0.8244], ["La", 0.331, 0.2463, 0.8706], ["O", 0.9774, 0.4749, 0.9662], ["Hf", 0.3278, 0.3486, 0.9384], ["O", 0.9696, 0.0809, 0.6929], ["O", 0.1595, 0.8225, 0.9646], ["O", 0.0784, 0.1455, 0.8436], ["O", 0.6669, 0.4431, 0.8144], ["O", 0.6531, 0.4626, 0.6747], ["La", 0.4783, 0.851, 0.9342], ["O", 0.5801, 0.2409, 0.8575], ["O", 0.6695, 0.3417, 0.6216], ["O", 0.3944, 0.689, 0.7427], ["O", 0.4572, 0.5336, 0.797], ["O", 0.1582, 0.2145, 0.9113], ["O", 0.4592, 0.8757, 0.6728], ["O", 0.0966, 0.4519, 0.7019], ["La", 0.9214, 0.096, 0.9345], ["O", 0.9276, 0.8626, 0.914], ["O", 0.9927, 0.5199, 0.6204], ["La", 0.5712, 0.8994, 0.7202], ["O", 0.3648, 0.7416, 0.8382], ["Hf", 0.5828, 0.4797, 0.7759], ["O", 0.0199, 0.9955, 0.6184], ["O", 0.8669, 0.3746, 0.6693], ["O", 0.3325, 0.1329, 0.8216], ["La", 0.2843, 0.4484, 0.7255], ["La", 0.7828, 0.6555, 0.7159], ["La", 0.2618, 0.016, 0.759], ["La", 0.9363, 0.82, 0.7924], ["O", 0.4866, 0.9923, 0.6189], ["La", 0.4164, 0.3249, 0.6488], ["O", 0.6164, 0.0873, 0.911], ["O", 0.1634, 0.3245, 0.965], ["O", 0.9886, 0.7437, 0.8412], ["Hf", 0.8912, 0.3315, 0.7144], ["O", 0.6993, 0.1532, 0.7032], ["O", 0.1964, 0.0018, 0.8776], ["O", 0.3205, 0.1259, 0.6184], ["La", 0.9365, 0.9138, 0.8665], ["O", 0.7711, 0.6446, 0.767], ["O", 0.4127, 0.5097, 0.9099], ["O", 0.3336, 0.1823, 0.9659], ["O", 0.94, 0.7097, 0.6732], ["La", 0.8077, 0.4901, 0.8598], ["O", 0.6823, 0.846, 0.621], ["La", 0.8873, 0.9015, 0.6566], ["O", 0.8094, 0.1746, 0.9656], ["La", 0.2908, 0.6084, 0.8829], ["La", 0.2382, 0.8766, 0.8414], ["O", 0.1701, 0.4418, 0.7784], ["O", 0.3072, 0.6598, 0.6207], ["La", 0.632, 0.2588, 0.9378], ["Hf", 0.9845, 0.0656, 0.7347], ["O", 0.3311, 0.4594, 0.6744], ["La", 0.6698, 0.1419, 0.6525], ["O", 0.3273, 0.662, 0.9638], ["Hf", 0.543, 0.2195, 0.8149], ["La", 0.3002, 0.6722, 0.786], ["La", 0.2122, 0.2835, 0.8011], ["La", 0.5476, 0.256, 0.7175], ["O", 0.0212, 0.0056, 0.9654], ["O", 0.0178, 0.0656, 0.7845], ["O", 0.0318, 0.459, 0.8837], ["La", 0.5654, 0.6752, 0.8406], ["O", 0.6801, 0.7785, 0.6887], ["O", 0.4952, 0.0269, 0.9657], ["O", 0.1813, 0.826, 0.792], ["O", 0.2084, 0.2016, 0.7414], ["O", 0.5824, 0.0591, 0.8109], ["Hf", 0.8274, 0.5265, 0.6498], ["La", 0.0159, 0.6194, 0.9311], ["O", 0.8319, 0.6685, 0.6194], ["O", 0.8754, 0.1065, 0.8845], ["La", 0.2975, 0.92, 0.6517], ["O", 0.9304, 0.2261, 0.7455], ["O", 0.7758, 0.4819, 0.9113], ["La", 0.6876, 0.6537, 0.9234], ["O", 0.5093, 0.5221, 0.6188], ["O", 0.6721, 0.8375, 0.9615], ["O", 0.8302, 0.6466, 0.9637], ["Hf", 0.0188, 0.2815, 0.8622], ["O", 0.4949, 0.2591, 0.7731], ["La", 0.6472, 0.0434, 0.8646], ["O", 0.5637, 0.8093, 0.8867], ["O", 0.4345, 0.0128, 0.7352], ["O", 0.7116, 0.6394, 0.8706], ["La", 0.1947, 0.992, 0.9289]]}, "definitions": "The barrier for holes is the channel's valence edge less the insulator's, and that for electrons is the insulator's conduction edge less the channel's. By our own rule, the glass's valence edge passes over one filled level for every 20 anions, which in oxides usually puts it 0.2 to 0.7 eV under the highest, and with nitrogen can put it further. Its conduction edge passes over up to as many empty levels that are spread over fewer than ten atoms.", "run_times": ["r²SCAN and HSE06 on the channel's crystal (8 atoms): 8 s on 16 vCPUs (Intel Xeon).", "melt, quench and vibrations of the glass with PET-MAD, 6 runs (91 atoms): 1,328 to 1,493 s each on 4 vCPUs (AMD EPYC).", "r²SCAN relaxation of the glass in the DFT code, 6 runs (91 atoms): 168 to 348 s each on 16 vCPUs (AMD EPYC, Intel Xeon).", "levels of the glass in the DFT code, once with HSE06 and twice with dielectric-dependent PBE0, 6 runs (91 atoms): 283 to 843 s each on 16 vCPUs (AMD EPYC, Intel Xeon).", "melt and quench of the insulator on the channel with PET-MAD, 10 runs (271 atoms): 712 to 1,707 s each on 16 vCPUs (AMD EPYC, Intel Xeon).", "r²SCAN relaxation of the stack in the DFT code, 10 runs (367 atoms): 239 to 702 s each on 16 vCPUs (AMD EPYC, Intel Xeon)."]}